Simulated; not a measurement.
{"formula": "Sr2Pd4Ga3", "space_group": "Cmce", "property": "relaxed structure and formation energy", "method": {"name": "r²SCAN", "program": "dft", "known_error": "On alloys and other crystals with few anions or none in our tests, it missed measured formation enthalpies by 0.05 eV per atom and volumes by 1.5% on average. Its competing phases and elements may have used any of our builds. Put on one zero, their energies agreed within 0.13 meV per atom in nine of ten, but about one magnetic run in fifty ended in another state."}, "notes": ["A learned potential took the relaxation's first steps, and DFT finished it. No distortion of lower symmetry was looked for, except any that an order of spins or orbitals brings, so the crystal may be unstable against one.", "The hull is built from a list of measured and predicted phases of these elements, in the same method. Most of those were relaxed by a learned potential and then loosely by DFT, which in a few left the potential's cell as it was.", "In our tests the cohesive energies of 22 transition metals missed by 0.4 eV per atom on average, and a compound carries its elements' errors in proportion.", "The states at the Fermi level are averaged over about 0.1 eV.", "A label such as Pd1 counts that element's sites, in the structure's order.", "The formation energy is relative to fcc Sr (ferromagnetic in r²SCAN, unlike the real metal; the moments lower that metal by about 8 meV per Sr atom), fcc Pd (ferromagnetic in r²SCAN, unlike the real metal; the moments lower that metal by about 10 meV per Pd atom) and α-Ga.", "Our list of phases has no other structure of this formula, so none was compared."], "structure": {"cell": {"a": 5.747, "b": 15.759, "c": 7.649}, "sites": [["Sr", "8f", 0, 0.1079, 0.4127], ["Pd", "8e", 0.25, 0.4346, 0.25], ["Pd", "8f", 0, 0.186, 0.0157], ["Ga", "4a", 0, 0, 0], ["Ga", "8e", 0.25, 0.2718, 0.25]], "relaxed_in": "r²SCAN", "before_relaxation": {"source": "a calculated one from the Alexandria database", "space_group": "Cmce", "cell": {"a": 5.829, "b": 15.784, "c": 7.729}, "sites": [["Sr", "8f", 0, 0.1084, 0.413], ["Pd", "8e", 0.25, 0.4363, 0.25], ["Pd", "8f", 0, 0.1848, 0.0172], ["Ga", "4a", 0, 0, 0], ["Ga", "8e", 0.25, 0.2723, 0.25]]}}, "values": {"formation_energy_eV_per_atom": -0.72, "energy_above_hull_meV_per_atom": 62, "cohesive_energy_eV_per_atom": 3.89, "band_gap_eV": 0.0, "states_at_fermi_level_per_eV_per_atom": 0.4, "unenhanced_sommerfeld_coefficient_mJ_per_K2_per_mol_of_atoms": 0.95, "density_g_per_cm3": 7.77, "volume_Å3_per_atom": 19.24, "magnetic_order": "none", "dimensions_of_bonding": 3, "is_polar": false, "nearest_neighbours_Å": {"Pd–Ga": 2.56, "Sr–Pd": 3.03}, "neighbours": {"Sr": "8 Pd at 3.03 to 3.34 Å, 7 Ga at 3.21 to 3.59 Å and 3 Sr (1 at 3.65 and 2 at 3.80 Å)", "Pd1": "3 Ga (1 at 2.56 and 2 at 2.60 Å), 4 Pd (2 at 2.87 and 2 at 3.13 Å) and 4 Sr (2 at 3.03 and 2 at 3.33 Å)", "Pd2": "5 Ga (2 at 2.58, 2 at 2.67 and 1 at 2.93 Å), 2 Pd at 3.13 Å and 4 Sr (2 at 3.17, 1 at 3.28 and 1 at 3.34 Å)", "Ga1": "6 Pd (4 at 2.60 and 2 at 2.93 Å) and 6 Sr (4 at 3.40 and 2 at 3.59 Å) [icosahedron]", "Ga2": "5 Pd (1 at 2.56, 2 at 2.58 and 2 at 2.67 Å), 2 Ga at 2.87 Å and 4 Sr (2 at 3.21 and 2 at 3.51 Å)"}, "lowest_mixture_of_other_formulas": [{"formula": "SrPd3Ga2", "space_group": "P6/mmm", "share_of_atoms": 0.667, "formation_energy_eV_per_atom": -0.812, "structure_is_from": "OQMD"}, {"formula": "SrPdGa", "space_group": "P2_1/c", "share_of_atoms": 0.333, "formation_energy_eV_per_atom": -0.72, "structure_is_by_analogy": true}], "energy_above_that_mixture_meV_per_atom": 62}, "notes_on_the_results": {"notes": ["No lower state came from starting with parallel spins."]}, "run_times": {"relaxation_and_ground_state": ["The learned potential PET-MAD, first guess at the structure, which DFT may not use (18 atoms): 16 s on 4 vCPUs (AMD EPYC).", "r²SCAN single point, 2 runs (18 atoms): 28 s (96 k-points, light settings) and 37 s (36 k-points, spin-polarised) on 4 vCPUs (Intel Xeon).", "r²SCAN single point, 3 runs (18 atoms): from 15 s to 20 s (both of those: 96 k-points, spin-polarised, light settings) on 16 vCPUs (Intel Xeon), summing to 53 s.", "r²SCAN relaxation (18 atoms, 120 k-points, 5 steps): 15 s on 16 vCPUs (AMD EPYC).", "r²SCAN single point with band energies (18 atoms, 144 k-points, bands at 134 k-points): 30 s on 16 vCPUs (Intel Xeon).", "Together these used 32 vCPU-minutes."]}}